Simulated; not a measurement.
{"formula": "Ca2HfTiP4", "space_group": "P2/m", "property": "optical response and colour of a metal", "method": {"name": "r²SCAN", "program": "dft", "known_error": "In our tests on 21 metals, its reflectance near 633 nm missed the measured one by 4 percentage points in the median, but by 19 to 28 in copper, TiN and AuAl₂, and in an earlier test by 38 in VN."}, "notes": ["The spectrum is that of independent particles, without local fields or spin–orbit coupling. The free electrons' damping isn't calculated, but taken as 0.1 eV. The transitions between bands are smeared by 0.1 eV, and their lifetimes, which would smooth peaks and dips, are left out.", "A reflectance is a flat surface's at normal incidence, and the colour is that of its mirror reflection in daylight. They and ε are means over polarisations. The film is free-standing and has that mean ε, and the sunlight is AM1.5G. The sphere is far smaller than the wavelength, and a value for a range is a mean over photon energy. The dip is the lowest clear local minimum from 390 to 750 nm, and its place is only rough.", "The lowest plasmon is taken as the first energy at which ε₁ rises through zero with an ε₂ under 2, or under 5 if that zero is sharp. The strongest peak of energy loss can lie far higher. Over 8 eV ε₁ often grazes zero, so the plasmon can be many eV wide, and another zero could have counted. Its energy hasn't been tested against measurement."], "structure": {"cell": {"a": 6.531, "b": 3.771, "c": 6.903, "beta": 108.4}, "sites": [["Ca", "1a", 0, 0, 0], ["Ca", "1e", 0.5, 0.5, 0], ["Hf", "1f", 0, 0.5, 0.5], ["Ti", "1g", 0.5, 0, 0.5], ["P", "2m", 0.2464, 0, 0.7189], ["P", "2n", 0.2687, 0.5, 0.2858]], "relaxed_in": "r²SCAN", "starting_structure": "a calculated one from the Alexandria database"}, "values": {"unscreened_plasma_energy_of_free_electrons_eV": 2.2, "least_unscreened_plasma_energy_over_polarisations_eV": 1.89, "polarisation_of_plasmon_and_onset": "in the direction in which the crystal conducts best", "lowest_plasmon_eV": 17.36, "interband_onset_eV": null, "reflectance_percent": {"450 nm": 31, "550 nm": 33, "633 nm": 44, "650 nm": 45}, "permittivity_at_633_nm": {"ε1": 0.61, "ε2": 12}, "dip_in_reflectance": {"wavelength_nm": 470, "reflectance_percent": 31}, "interband_ε2": {"0.5 eV": 2.8, "0.75 eV": 3.4, "1 eV": 18, "1.25 eV": 22, "1.5 eV": 19, "2 eV": 10, "3 eV": 9.0, "5 eV": 10}, "colour_CIELAB": {"L*": 66, "a*": 8, "b*": 5, "C*": 9}, "sunlight_absorbed_by_an_opaque_piece_percent": 58, "daylight_through_a_10_nm_film_percent": 46, "width_of_hyperbolic_range_eV": 0.0, "absorption_of_a_small_sphere_in_water_um2_per_um3": {"400 to 700 nm": 15, "700 to 1350 nm": 5.2}, "mean_interband_ε2_from_800_to_2500_nm": 14}, "ground_state": {"method": "r²SCAN", "program": "dft", "energy_above_hull_meV_per_atom": 31, "magnetic_order": "none"}, "notes_on_the_results": {"notes": ["The free electrons' plasma energy is 2.20 eV (2.4 at 6° from a, 2.3 along b and 1.9 nearly perpendicular to the ab plane). The plasmon is given for light polarised in the direction in which the crystal conducts best. That polarisation's ε₁ first rises through zero at 0.54 eV, but with an ε₂ of 6.1 that is too damped to count as a plasmon. The lowest zero that is sharp, or has little loss, is the plasmon at 17.36 eV.", "Up to 8 eV, the mean ε₂ of the transitions between bands has local peaks of 22 at 1.2 eV, 12 at 3.4 eV and 11 at 4.9 eV. For light polarised in the direction in which the crystal conducts best, the ε₂ of the transitions between bands is already over 1 at 0.3 eV, the lowest energy that is looked at, so no onset is given. A clear window, in which it stays under 1 just above the plasmon, is looked for only where the plasmon lies under 5 eV.", "At 633 nm, by axis, ε is −2.9 + 13i along a, −1.8 + 14i along b and 6.5 + 7.3i perpendicular to the ab plane. Depending on the polarisation, the reflectance runs from 31 to 52%, a contrast of 21 points.", "Between 0.5 and 5 eV, a small sphere of it in water absorbs with its most prominent peak at 0.51 eV, where its cross-section for each volume is 8.0 μm² per μm³ and ε is −0.73 + 4.1i for the polarisation that absorbs most. By 5 eV that cross-section has risen further, to 44. The sphere's plasmon needs ε₁ near −3.5 and a small ε₂.", "From 4.98 eV to 5.85 eV, ε₁ is negative for one polarisation and positive for another, and that is the widest of several such stretches. But to count as hyperbolic it has to be larger in size than ε₂ in both, and no such range is 0.05 eV wide. Within that stretch it comes nearest at 5.32 eV, where ε is −0.97 + 7.8i along b and 2.1 + 9.2i at 4° from c."]}, "run_times": {"this_property": ["r²SCAN single point with independent-particle optics (8 atoms, 384 k-points, 192-point k-mesh for the optics, 108 bands, k·p interpolation between the k-points): 1.7 min on 4 vCPUs (AMD EPYC)."]}}